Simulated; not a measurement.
{"formula": "Rb2Zn2Si8O19", "space_group": "C2", "property": "refractive index and optical absorption", "method": {"name": "r²SCAN by independent particles, moved to HSE06's gap, without excitons, local fields, phonons or spin–orbit coupling", "program": "dft", "known_error": "In our tests on 54 crystals with direct gaps over 1.2 eV, it missed the refractive index measured below the gap by 3% on average, while Abbe numbers were about a quarter too high, and absorption near the edge was often only half the measured."}, "notes": ["The onsets share the error of HSE06's gap. In our tests on 19 crystals other than halides to which it gave over 6 eV, HSE06 missed the measured gap, mostly an edge of absorption, by 0.65 eV on average, and was usually too narrow.", "The remaining notes are on the crystal's structure and ground state.", "The gap in r²SCAN is typically 20 to 30% too narrow, by our tests."], "values": {"refractive_index_at_long_wavelengths": 1.56, "electronic_permittivity": 2.42, "refractive_index_at_589_nm": 1.57, "birefringence_at_long_wavelengths": 0.009, "birefringence_at_589_nm": 0.009, "abbe_number": 77, "onset_of_direct_absorption_at_1_per_μm_eV": 6.48, "onset_above_band_gap_eV": 0.26, "onset_of_direct_absorption_at_10_per_μm_eV": 8.36, "direct_absorption_at_589_nm_per_μm": 0, "efficiency_of_an_ideal_solar_cell_0.5_μm_thick_by_direct_absorption_percent": 0.0}, "structure": {"cell": {"a": 13.892, "b": 5.143, "c": 12.504, "beta": 107.36}, "sites": [["Rb", "4c", 0.129, 0, 0.1509], ["Zn", "4c", 0.2008, 0.0213, 0.911], ["Si", "4c", 0.0003, 0.6659, 0.3329], ["Si", "4c", 0.0736, 0.5178, 0.9239], ["Si", "4c", 0.1275, 0.1746, 0.43], ["Si", "4c", 0.2008, 0.9201, 0.6572], ["O", "2a", 0, 0.6019, 0], ["O", "4c", 0.0142, 0.6359, 0.7996], ["O", "4c", 0.0432, 0.3994, 0.3967], ["O", "4c", 0.0803, 0.9001, 0.3753], ["O", "4c", 0.0856, 0.2101, 0.9231], ["O", "4c", 0.1036, 0.7323, 0.6424], ["O", "4c", 0.1691, 0.1512, 0.5643], ["O", "4c", 0.1811, 0.6697, 0.9686], ["O", "4c", 0.2166, 0.2371, 0.3761], ["O", "4c", 0.246, 0.0247, 0.7815]], "relaxed_in": "r²SCAN", "starting_structure": "a guess, made by putting other elements into another crystal's structure, and relaxing or resizing it with learned potentials"}, "ground_state": {"method": "r²SCAN", "program": "dft", "energy_above_hull_meV_per_atom": 1, "magnetic_order": "none"}, "notes_on_the_results": {"notes": ["Every transition is moved up by 1.28 eV, which makes the least direct gap 6.39 eV, as in HSE06. The band gap in HSE06 is 6.22 eV, and without phonons nothing is absorbed between the two.", "The transition across r²SCAN's least direct gap, at Γ, is weak: its Kane energy 2|p|²/m is 0.59 eV, as a mean over polarisations. No transition at that point up to 3.0 eV higher has a mean Kane energy of 1 eV.", "Some polarisation reaches 1 per μm at 6.42 eV, and at 6.62 eV all of them do, a spread of 0.21 eV. The first polarisation lies along b and the last at 53° from a, 90° apart."]}, "run_times": {"this_property": ["HSE06 single point with band energies (31 atoms, 16 k-points, bands at 4 k-points): 43 s on 16 vCPUs (Intel Xeon).", "r²SCAN single point with independent-particle optics (31 atoms, 48 k-points, 24-point k-mesh for the optics, 186 bands, k·p interpolation between the k-points): 18 s on 16 vCPUs (AMD EPYC).", "r²SCAN single point with independent-particle optics (31 atoms, 48 k-points, 1 k-point for the optics, 58 empty bands): 32 s on 16 vCPUs (Intel Xeon).", "Together these used 25 vCPU-minutes."]}}